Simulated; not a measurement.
{"property": "migration barrier, by several methods", "host": "ZrSiO4", "host_structure": "zircon-type", "defect": "interstitial Fe", "charge": 0, "unpaired_electrons": 2, "definition": "The highest point of the lowest path that was found on which the guest can travel without end in at least one direction, counted from the defect's lowest form (a form is a relaxed local minimum), at a fixed charge and spin. As for diffusion in equilibrium, the path needn't pass through that form, though a guest that starts there has to get out of it first. The guest may take a host atom's site while that atom stays beside it (within 3.3 Å for the lowest form, unless the path has a lower one, and about 4.7 Å on the way, or 0.3 Å more in the larger cell). It leaves out the energy to form the defect, and any trapping at others. That path is r²SCAN's, for travel along [0 0 1]. A rough first look in r²SCAN tried the charges +3, +2, +1 and 0. This one was taken as the lowest of those over part of the gap. It needn't be the stable one at a given Fermi level.", "in_every_method": "The structures are r²SCAN's, in fixed supercells on the host's r²SCAN lattice, and the other methods' values are at those. A method shares the doubts of those that it builds on. There is no zero-point, thermal or spin–orbit term, and the two functionals have no added dispersion term. The number of unpaired electrons is held.", "check_against_measurements": "The only measured barriers of interstitials in oxides were of H, Li and He in TiO₂, SnO₂ and In₂O₃. The methods agreed far better with each other than with those. The search can miss a lower form or path, which no later method would mend, and a measured barrier can include trapping or be along a harder direction.", "methods": [{"method": "r²SCAN", "program": "dft", "how": "Plane-wave PAW DFT, on the host's r²SCAN lattice, with the supercell fixed and all atoms free. Forms were relaxed from many starts and joined by climbing-image elastic bands, in r²SCAN at 420 eV, in 96 sites with one mean-value k-point. The search then went on from its low forms and hops in 324 sites with the Γ point. In all it took 77 relaxations and 40 bands in r²SCAN. r²SCAN's barrier is from single points on the deciding structures, at 520 eV with one mean-value k-point. Those runs were made earlier, and aren't among the times below.", "known_error": "It missed 5 measured barriers in oxides by 0.42 eV on average (at worst 1.16 too low).", "barrier_eV": 0.4}, {"method": "HSE06", "program": "dft", "how": "r²SCAN's value, plus the change from r²SCAN to HSE06 in self-consistent single points, in 96 sites at 520 eV with one mean-value k-point.", "known_error": "It missed 5 measured barriers in oxides by 0.44 eV on average (at worst 1.17 too low).", "barrier_eV": 0.33}, {"method": "RPA+ on r²SCAN's orbitals", "program": "dft", "how": "r²SCAN's value, plus the change from r²SCAN to exact exchange with random-phase correlation and a local short-range correction, evaluated once on r²SCAN's orbitals. That is for the whole cell of 96 sites at 500 eV, without the cores' correlation, at the one k-point (½, ½, 0).", "known_error": "It missed 5 measured barriers in oxides by 0.47 eV on average (at worst 1.16 too low). Another k-point moved its change by up to 0.24 eV in a test with a small gap, and by 0.03 or less in four others.", "barrier_eV": 0.4, "each_run_with_its_scf": ["33.5 minutes on 32 vCPUs, with 28 GiB", "31.0 minutes on 32 vCPUs, with 28 GiB"]}, {"method": "RPA+ on HSE06's orbitals", "program": "dft", "how": "HSE06's value, plus the change from HSE06 to exact exchange with random-phase correlation and a local short-range correction, evaluated once on HSE06's orbitals. That is for the whole cell of 96 sites at 500 eV, without the cores' correlation, at the one k-point (½, ½, 0).", "known_error": "It missed 5 measured barriers in oxides by 0.47 eV on average (at worst 1.16 too low). Other k-points moved its change by up to 0.05 eV in five hops in Si and Ge.", "barrier_eV": 0.42, "each_run_with_its_scf": ["38.9 minutes on 32 vCPUs, with 41 GiB", "39.5 minutes on 32 vCPUs, with 41 GiB"]}, {"method": "CCSD(T) embedded in RPA+", "program": "dft", "how": "The value in RPA+ on HSE06's orbitals, plus the change when coupled cluster with singles, doubles and perturbative triples replaces it for 56 electrons on and around 1 Fe and 5 O, in the same cell and at the same k-point. It keeps about 8 to 11 virtual natural orbitals for each occupied one, with an MP2 correction for more. The rest of the crystal stays in RPA+.", "known_error": "It missed 5 measured barriers in oxides by 0.46 eV on average (at worst 1.13 too low). A larger region or more virtual orbitals moved it by up to 0.03 eV in five simple closed-shell hops.", "doubts": ["Some of these results are doubtful; see the notes after them."], "barrier_eV": 0.39, "each_run_with_its_scf_and_rpa": ["100.0 minutes on 60 vCPUs, with 81 GiB", "137.3 minutes on 60 vCPUs, with 81 GiB"], "notes_on_the_results": {"doubts": ["The program warned of embedding_open_shell_cut and embedding_orbital_count_uncertain, as given below."]}}], "warnings_in_those_runs": {"correlation_precision": "With these settings, the correlated method runs partly below double precision.", "embedding_open_shell_cut": "Energy differences, such as spin gaps, can be wrong by several tenths of an eV.", "embedding_orbital_count_uncertain": "The ccsd_t region doesn't have a well-defined number of occupied orbitals, so its energy can jump between runs."}, "structures": {"about": "r²SCAN's places in the smaller cell, in Å, of the atoms near the change, at the minimum and then at the saddle, where like atoms are paired by nearness. The saddle needn't lie beside the minimum, so the arrows needn't show a single hop, and an atom's periodic image may be nearer to the guest than the place that is shown. A star marks CCSD(T)'s region.", "unit_cell_ang": [[6.624, 0.0, 0.0], [0.0, 6.624, 0.0], [0.0, 0.0, 5.988]], "supercell_ang": [[-6.624, 6.624, 5.988], [6.624, -6.624, 5.988], [6.624, 6.624, -5.988]], "atoms": ["Fe* 0.00 0.00 0.00 → -0.14 -0.13 -0.52", "O* -1.69 -0.45 -1.20 → -1.90 -0.42 -1.25", "O* 0.50 -1.91 0.28 → 0.55 -1.85 0.34", "O* 0.50 1.92 -0.28 → 0.49 1.81 -0.30", "O* -1.69 0.45 1.20 → -1.66 0.45 1.16", "O* 1.65 -0.44 -1.77 → 1.68 -0.46 -1.77", "O 1.65 0.45 1.77 → 1.66 0.42 1.79", "Zr -1.68 1.70 -0.78 → -1.72 1.76 -0.77", "Zr -1.68 -1.70 0.78 → -1.68 -1.71 0.79", "Si 1.75 -1.73 -0.76 → 1.78 -1.75 -0.75", "Si 1.75 1.73 0.76 → 1.72 1.68 0.76", "Si -1.65 -1.68 -2.26 → -1.66 -1.67 -2.26", "O -0.41 1.66 -2.68 → -0.41 1.67 -2.68", "Zr 1.69 1.69 -2.26 → 1.69 1.69 -2.25", "O -0.41 -1.66 2.68 → -0.41 -1.65 2.67", "O -0.41 -1.67 -3.31 → -0.42 -1.64 -3.31", "O -1.67 -2.90 -1.19 → -1.64 -2.87 -1.17", "Si -1.65 1.69 2.26 → -1.64 1.66 2.24", "Zr 1.69 -1.69 2.26 → 1.70 -1.68 2.27"]}, "run_times": ["r²SCAN single point, in the DFT code, 2 runs (97 atoms): 18 to 26 s each on 16 vCPUs (AMD EPYC).", "HSE06 single point, in the DFT code, 2 runs (97 atoms): 127 to 203 s each on 16 vCPUs (AMD EPYC).", "RPA+ single point on r²SCAN's orbitals, in the DFT code, 2 runs (97 atoms): 1,863 to 2,011 s each on 32 vCPUs (AMD EPYC).", "RPA+ single point on HSE06's orbitals, in the DFT code, 2 runs (97 atoms): 2,334 to 2,373 s each on 32 vCPUs (AMD EPYC).", "CCSD(T) within RPA+ single point on HSE06's orbitals, in the DFT code, 2 runs (97 atoms): 6,001 to 8,241 s each on 60 vCPUs (Intel Xeon)."]}